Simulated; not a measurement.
{"formula": "GePN3", "space_group": "P2_1", "property": "Pockels effect", "method": {"name": "r²SCAN perturbation theory for χ⁽²⁾, the Raman tensors, the Born charges and the vibrations at Γ, in a clamped cell at 0 K and at low optical frequency", "program": "The DFT code, with our own scripts for combining those by Veithen, Gonze and Ghosez's formula", "known_error": "In our tests on ten bulk crystals with gaps over 1.5 eV in r²SCAN, a main entry was typically 16% from the measured one and 0.6 to 1.3 times it, but three or four times off against films of AlN and GaN, and other entries were rougher."}, "notes": ["r is in Voigt's notation, with x along a, y along b and z normal to both. Symmetry gives the entries that aren't listed, and all change sign in the inverted crystal.", "Each largest value is over all polarisations of the light and directions of the field. The field's sense, which isn't given, is the one that makes r positive, and its parts' signs follow that.", "A field E changes the refractive index n by −n³rE/2.", "The electrons' and the ions' parts are given for the six largest entries only.", "The remaining notes are on the crystal's structure and ground state.", "The gap in r²SCAN is typically 20 to 30% too narrow, by our tests."], "structure": {"cell": {"a": 5.356, "b": 4.762, "c": 5.384, "beta": 119.51}, "sites": [["Ge", "2a", 0.1813, 0, 0.1927], ["P", "2a", 0.4927, 0.511, 0.1578], ["N", "2a", 0.1746, 0.633, 0.0823], ["N", "2a", 0.2664, 0.0923, 0.5392], ["N", "2a", 0.4295, 0.1683, 0.0763]], "relaxed_in": "r²SCAN", "starting_structure": "a calculated one, made by putting other elements into a structure from the Materials Project or the Crystallography Open Database and relaxing it with the learned potential PET-OMat"}, "values": {"largest_r_pm_per_V": 1.72, "largest_n3r_pm_per_V": 15.1, "largest_n3r_over_the_permittivity_along_the_field_pm_per_V": 1.76, "of_the_largest_r": {"light_polarised": "along b", "field": "along b", "electrons_part_pm_per_V": 1.0, "ions_part_pm_per_V": 0.71, "clamped_permittivity_along_the_field": 9.01, "vibrations_that_give_most": [{"frequency_cm-1": 199, "part_pm_per_V": 0.71, "kinetic_energy": "66% on Ge and 25% on N"}, {"frequency_cm-1": 804, "part_pm_per_V": -0.32, "kinetic_energy": "84% on N"}, {"frequency_cm-1": 452, "part_pm_per_V": 0.31, "kinetic_energy": "60% on N and 32% on P"}]}, "of_the_largest_n3r": {"light_polarised": "at θ = 68° from z and φ = 99° from x", "field": "at θ = 50° from z and φ = −106° from x", "refractive_index": 2.075, "r_pm_per_V": 1.69, "electrons_part_pm_per_V": 1.1, "ions_part_pm_per_V": 0.59, "vibrations_that_give_most": [{"frequency_cm-1": 199, "part_pm_per_V": 0.51, "kinetic_energy": "66% on Ge and 25% on N"}, {"frequency_cm-1": 804, "part_pm_per_V": -0.22, "kinetic_energy": "84% on N"}]}, "of_the_largest_n3r_over_the_permittivity": {"light_polarised": "at θ = 57° from z and φ = 104° from x", "field": "at θ = 31° from z and φ = −126° from x", "refractive_index": 2.091, "r_pm_per_V": 1.63, "electrons_part_pm_per_V": 1.19, "ions_part_pm_per_V": 0.44, "clamped_permittivity_along_the_field": 8.51, "vibrations_that_give_most": [{"frequency_cm-1": 199, "part_pm_per_V": 0.28, "kinetic_energy": "66% on Ge and 25% on N"}, {"frequency_cm-1": 802, "part_pm_per_V": 0.15, "kinetic_energy": "87% on N and 11% on P"}]}, "r_pm_per_V": {"r22": 1.72, "r43": -1.35, "r12": -1.23, "r32": -0.99, "r63": 0.53, "r61": -0.53, "r41": 0.32, "r52": 0.11}, "electrons_parts_pm_per_V": {"r22": 1.0, "r43": -1.16, "r12": -0.41, "r32": -1.05, "r63": 0.29, "r61": -0.4}, "ions_parts_pm_per_V": {"r22": 0.71, "r43": -0.19, "r12": -0.82, "r32": 0.06, "r63": 0.24, "r61": -0.12}, "refractive_indices_for_light_polarised": {"at θ = 88° from z and φ = 0° from x": 2.027, "along b": 2.06, "at θ = 2° from z and φ = 180° from x": 2.171}}, "ground_state": {"method": "r²SCAN", "program": "dft", "energy_above_hull_meV_per_atom": 24, "magnetic_order": "none"}, "notes_on_the_results": {"notes": ["The electrons' response keeps r²SCAN's own gap, which is about 4.5 eV on its k-mesh, though a mesh can miss the band edges. The cell is clamped, as above its acoustic resonances, so the part that a piezoelectric strain adds is left out."]}, "run_times": {"this_property": ["r²SCAN DFPT Raman tensors and χ⁽²⁾ with their ground state (10 atoms, 36 k-points, 80-point k-mesh for the density and further k-points of its own for the field's response): 41 s on 16 vCPUs (AMD EPYC).", "r²SCAN DFPT Γ-point phonons, permittivity and Born charges with their ground state (10 atoms, 96 k-points, further k-points of its own for the field's response): 18 s on 16 vCPUs (AMD EPYC).", "Together these used 16 vCPU-minutes."]}}